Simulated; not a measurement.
{"formula": "La2Cu3Ga", "space_group": "Pmm2", "property": "electric field gradients and quadrupole couplings", "method": {"name": "r²SCAN", "program": "dft", "known_error": "In our tests on 74 crystals, 83 quadrupole couplings of various elements lay typically 10% from the measured ones, and within 25% four times in five, though small ones can be far off."}, "notes": ["The gradients are for atoms at rest. Vzz is the tensor's principal value of largest size. A coupling is the size of eQVzz/h, for the isotope's tabulated quadrupole moment Q (Stone, IAEA, INDC(NDS)-0833, 2021). A site's number counts its element's sites in the structure's order."], "caution": "Some of these results are doubtful; see the notes after them.", "values": {"sites": {"La1": {"Vzz_1e21_V_per_m2": 1.89, "asymmetry": 0.26, "isotope": "139La", "quadrupole_coupling_size_MHz": 9.4, "highest_NQR_line_MHz": 2.0}, "La2": {"Vzz_1e21_V_per_m2": -2.66, "asymmetry": 0.98, "isotope": "139La", "quadrupole_coupling_size_MHz": 13.3, "highest_NQR_line_MHz": 2.55}, "Cu1": {"Vzz_1e21_V_per_m2": 7.21, "asymmetry": 0.24, "Vzz_axis": "along a", "isotope": "63Cu", "quadrupole_coupling_size_MHz": 38.4, "highest_NQR_line_MHz": 19.4}, "Cu2": {"Vzz_1e21_V_per_m2": 8.51, "asymmetry": 0.23, "Vzz_axis": "along a", "isotope": "63Cu", "quadrupole_coupling_size_MHz": 45.2, "highest_NQR_line_MHz": 22.8}, "Cu3": {"Vzz_1e21_V_per_m2": 7.8, "asymmetry": 0.32, "Vzz_axis": "along a", "isotope": "63Cu", "quadrupole_coupling_size_MHz": 41.5, "highest_NQR_line_MHz": 21.1}, "Ga": {"Vzz_1e21_V_per_m2": 9.56, "asymmetry": 0.3, "isotope": "69Ga", "quadrupole_coupling_size_MHz": 39.5, "highest_NQR_line_MHz": 20.1}}}, "structure": {"cell": {"a": 3.853, "b": 4.362, "c": 7.624}, "sites": [["La", "1a", 0, 0, 0], ["La", "1b", 0, 0.5, 0.4861], ["Cu", "1c", 0.5, 0, 0.3297], ["Cu", "1c", 0.5, 0, 0.6615], ["Cu", "1d", 0.5, 0.5, 0.1562], ["Ga", "1d", 0.5, 0.5, 0.8204]], "relaxed_in": "r²SCAN", "starting_structure": "a guess, made by putting other elements into a known structure and scaling its cell"}, "ground_state": {"method": "r²SCAN", "program": "dft", "energy_above_hull_meV_per_atom": 24, "magnetic_order": "none"}, "notes_on_the_results": {"notes": ["By Löwdin's projections, Cu1's d orbitals hold 9.72 electrons, and dxy + dx²−y² − (dxz + dyz)/2 − dz² is 0.00, with z along the axis of Vzz; Cu2's d orbitals hold 9.70 electrons, and dxy + dx²−y² − (dxz + dyz)/2 − dz² is −0.02, with z along the axis of Vzz; Cu3's d orbitals hold 9.72 electrons, and dxy + dx²−y² − (dxz + dyz)/2 − dz² is −0.01, with z along the axis of Vzz. These counts move charge from anions to cations, so they compare only between sites with like neighbours, and to about 0.03 electron. A positive imbalance makes Vzz more positive, but uneven p orbitals, which aren't counted, often outweigh it.", "At La1, La2 and Ga, a coarser mesh of k-points may change the gradient by up to a quarter, or by 0.04 × 10²¹ V/m² where it is small.", "Where the asymmetry is near 1, Vzz's sign and axis say little."]}, "run_times": {"this_property": ["r²SCAN single point with electric field gradients (6 atoms, 3,120 k-points): 52 s on 16 vCPUs (Intel Xeon).", "r²SCAN single point with electric field gradients (6 atoms, 1,452 k-points): 2.4 min on 4 vCPUs (Intel Xeon).", "r²SCAN single point (6 atoms, 700 k-points): 98 s on 4 vCPUs (Intel Xeon).", "Together these used 30 vCPU-minutes."]}}